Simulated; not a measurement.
{"material": "amorphous SiO₂/largely crystalline HfO₂ with an oxide layer of Ra, at 3.6×10¹⁴ cations/cm²", "family": "thinner and thicker dipole layers between amorphous silica and largely crystalline hafnia", "design": {"dopant": "Ra", "codopant": null, "share": 50, "cations": 4}, "added_cations_1e14_per_cm2": {"Ra": 3.63}, "method": "Learned potentials made this structure. NEP89 quenched the two films, and PET-MAD relaxed them, and then, with every mass set to 25 u, melted the middle of the stack at 5000 K, held it at 3200 K for 4.5 ps, cooled it to 1400 K in 9 ps and then to 100 K, and relaxed it. r²SCAN at 500 eV (PAW, Γ point, dipole correction) then relaxed it for up to 12 steps, towards 0.12 eV/Å. Atoms tagged 0 stayed where the potentials put them, and those tagged 2 moved as one body. The undoped stacks' and crystalline oxides' values were calculated beforehand in the DFT code, with the same PAW files. A threshold shift is the vacuum step of a blank, which is the same stack with a layer of HfO₂, less this stack's. The blank's layer has as many cations as this one. What HSE06 adds to the blank is taken from a blank with eight. No cell was tested for whether bonds still join the silica to the hafnia.", "check_against_measurements": "At this dose the method failed its check. With La, Al and Y, mean shifts from the blank were 0.165 V off, where predicting no shift gives 0.166, though the three came out in the measured order. From the stack with no layer, which wasn't the check's zero, they were 0.05 V off. The measured values were interpolated or scaled from other doses, and the other elements and quantities are unchecked at this one. No measured shift was compared for Ra.", "limits": "There is no silicon channel, gate metal or fixed charge, and the layer was put at the interface by hand. The potentials have no explicit long-range electrostatics. PET-MAD's energies favour large dipoles more than r²SCAN's do, so it probably exaggerates differences between layers. The slab's free faces can set its gap. The melt's height is fixed by an assumed volume for each oxide, which the added thickness mostly repeats.", "note": "This is one small glass. Its step scatters from glass to glass by 0.6 to 1.2 V, depending on the layer, so only the mean of many is a prediction. A state's shares are as the DFT code divides it among the atoms, and another division would give other shares.", "zero_of_the_shifts": "The blank only adds HfO₂ to HfO₂, which should shift nothing, yet its vacuum step lies 0.21 ± 0.05 V from that of the stack with no layer, for an unknown cause. So the zero of these shifts is unsure by about that much, and those from the blank were mostly more negative than the measured ones.", "threshold_shift_of_all_cells_V": {"mean": -0.875, "standard_error": 0.082, "cells": 128, "mean_from_the_stack_with_no_layer": -0.662}, "r2SCAN": {"vacuum_step_hafnia_less_silica_eV": -1.45, "slab_gap_eV": 3.883, "highest_filled_state_shares": {"O": 0.95, "Si": 0.04, "Hf": 0.0, "Ra": 0.01}, "lowest_empty_state_shares": {"O": 0.41, "Si": 0.0, "Hf": 0.59, "Ra": 0.0}, "threshold_shift_V": -0.165, "largest_force_left_eV_per_angstrom": 0.046, "dopants": {"Ra": {"effective_coordination_number": 5.62, "oxygen_bond_angstrom": 2.791, "share_of_its_oxygens_on_Si": 0.73, "share_of_its_oxygens_on_Hf": 0.5}}, "Si_O_Si_bridges": 43, "oxygens_on_one_Si": 10, "O_O_bonds": 0}, "structure_from_the_learned_potentials": {"cell_angstrom": [10.5, 10.5, 28.0], "elements": "O O Si O O O O Si O O O Si O O O Si O Si Si O O O O O O O Si O Si Si O O O Si O O Si O Si O Si O O O O Si O O Si O Si O O O O Si O O Si O O Si Si O O Si Si O Si Si O O O O Hf O O O O O O O O O Hf Hf O Hf Hf O O Hf O Hf O O O Hf O Hf Hf O O O O O O Hf Hf O O O Hf Hf O O Hf O Hf O O Hf O O O Hf O O O O Hf Hf O Hf O O O Hf O O O O Hf Hf O O O Ra Ra O Ra Ra", "tags": "10001001100001100100101100100110101011111001100111110011100001001111001122121112221222121112211211212121222122111212121122221221111222112111212111111111", "positions_angstrom": [[6.499, 9.362, 9.611], [10.329, 9.98, 5.314], [3.38, 1.358, 6.017], [6.757, 5.049, 8.211], [0.754, 9.493, 9.91], [6.169, 8.656, 5.514], [4.841, 9.188, 7.696], [4.815, 8.641, 11.895], [1.86, 6.621, 14.1], [3.032, 5.545, 5.089], [8.821, 7.913, 5.39], [7.364, 7.682, 6.057], [7.902, 3.769, 6.242], [8.041, 7.28, 10.107], [2.876, 2.396, 10.201], [0.332, 0.782, 6.132], [10.494, 8.426, 7.422], [4.004, 2.145, 9.059], [10.331, 9.633, 8.511], [9.469, 2.91, 8.238], [9.018, 4.922, 10.05], [4.723, 3.605, 8.838], [6.394, 5.068, 10.624], [4.825, 0.776, 9.554], [10.488, 4.592, 6.534], [1.016, 7.548, 5.123], [9.993, 3.787, 9.491], [3.54, 8.05, 5.751], [9.413, 3.357, 6.677], [2.254, 8.115, 13.7], [2.435, 0.333, 11.669], [0.295, 0.471, 7.736], [10.184, 2.689, 10.636], [10.304, 8.426, 5.792], [3.657, 8.065, 12.873], [1.853, 0.997, 5.697], [1.075, 9.947, 11.466], [5.933, 7.448, 11.956], [2.76, 1.962, 11.78], [6.398, 6.152, 14.282], [10.392, 2.093, 12.116], [9.912, 2.078, 5.81], [6.963, 6.157, 5.754], [7.025, 2.692, 9.688], [0.842, 4.58, 9.009], [3.625, 4.202, 5.855], [1.872, 6.428, 7.254], [1.172, 8.777, 12.607], [7.711, 8.445, 9.089], [4.177, 8.788, 10.359], [6.233, 4.005, 9.365], [1.392, 2.572, 12.528], [3.558, 1.579, 7.624], [3.666, 2.724, 5.165], [3.975, 2.384, 12.709], [4.948, 9.677, 9.238], [5.439, 10.014, 12.41], [4.324, 0.111, 5.55], [2.386, 6.914, 5.771], [5.187, 4.408, 6.222], [7.48, 7.823, 7.657], [8.05, 8.998, 14.868], [4.714, 9.126, 6.095], [2.556, 3.998, 7.078], [7.969, 8.243, 13.428], [7.854, 5.79, 10.72], [7.014, 6.953, 13.082], [9.121, 2.439, 13.03], [6.7, 4.818, 6.6], [1.29, 4.928, 7.49], [10.351, 0.456, 11.906], [8.827, 9.633, 9.075], [6.356, 5.794, 22.847], [1.106, 8.548, 21.086], [10.076, 3.27, 17.488], [1.098, 5.82, 20.895], [5.07, 4.821, 16.945], [8.238, 0.087, 14.589], [9.964, 3.066, 15.49], [4.61, 8.549, 21.074], [4.608, 0.574, 20.89], [6.356, 0.543, 22.842], [8.077, 9.546, 17.55], [2.854, 5.795, 22.841], [9.859, 9.667, 21.384], [8.104, 1.83, 22.479], [2.862, 5.113, 19.122], [8.105, 7.079, 22.476], [0.993, 0.8, 18.809], [6.478, 1.907, 18.931], [0.964, 10.099, 17.144], [4.606, 1.832, 22.473], [4.605, 3.298, 21.084], [4.718, 0.826, 18.725], [8.151, 4.458, 17.243], [9.856, 8.232, 22.911], [6.596, 6.996, 18.451], [8.11, 0.696, 18.772], [6.354, 8.235, 22.898], [4.71, 5.807, 18.605], [4.606, 7.084, 22.468], [9.73, 1.865, 19.027], [6.354, 2.984, 22.908], [8.192, 1.832, 17.013], [1.102, 3.295, 21.083], [9.853, 5.79, 22.847], [8.112, 8.544, 21.086], [9.971, 8.708, 17.525], [9.851, 4.414, 21.376], [9.852, 2.982, 22.904], [6.208, 9.886, 19.199], [9.911, 4.582, 19.266], [8.097, 5.68, 18.792], [2.852, 4.416, 21.376], [9.913, 9.853, 19.261], [2.859, 8.234, 22.898], [2.763, 8.991, 17.124], [9.859, 0.542, 22.856], [8.37, 2.036, 14.969], [4.211, 7.571, 17.654], [2.853, 2.984, 22.904], [2.859, 9.667, 21.373], [8.111, 0.568, 20.898], [4.607, 5.819, 20.891], [4.588, 2.164, 17.295], [1.104, 1.831, 22.476], [2.86, 0.543, 22.84], [6.315, 4.555, 19.23], [9.578, 7.027, 18.512], [4.603, 10.036, 17.107], [6.335, 3.23, 17.284], [6.356, 4.416, 21.378], [8.102, 3.291, 21.084], [1.103, 7.081, 22.475], [9.327, 8.29, 15.63], [6.59, 8.768, 15.558], [8.103, 5.819, 20.895], [1.012, 5.88, 18.687], [6.548, 2.794, 15.206], [2.858, 10.228, 19.05], [1.101, 0.572, 20.895], [1.417, 7.65, 17.777], [6.362, 9.667, 21.373], [6.144, 8.675, 17.494], [0.639, 4.982, 17.004], [1.372, 2.398, 17.818], [2.596, 8.986, 15.082], [10.02, 5.673, 14.64], [4.694, 0.674, 14.576], [8.126, 5.975, 12.308], [4.192, 4.958, 14.375], [7.407, 0.882, 11.252]]}, "structure_after_r2SCAN": {"cell_angstrom": [10.5, 10.5, 28.0], "elements": "O O Si O O O O Si O O O Si O O O Si O Si Si O O O O O O O Si O Si Si O O O Si O O Si O Si O Si O O O O Si O O Si O Si O O O O Si O O Si O O Si Si O O Si Si O Si Si O O O O Hf O O O O O O O O O Hf Hf O Hf Hf O O Hf O Hf O O O Hf O Hf Hf O O O O O O Hf Hf O O O Hf Hf O O Hf O Hf O O Hf O O O Hf O O O O Hf Hf O Hf O O O Hf O O O O Hf Hf O O O Ra Ra O Ra Ra", "tags": "10001001100001100100101100100110101011111001100111110011100001001111001122121112221222121112211211212121222122111212121122221221111222112111212111111111", "positions_angstrom": [[6.473, 9.306, 9.634], [10.329, 9.98, 5.314], [3.38, 1.358, 6.017], [6.757, 5.049, 8.211], [0.739, 9.519, 9.904], [6.169, 8.656, 5.514], [4.841, 9.188, 7.696], [4.738, 8.676, 11.865], [1.801, 6.708, 14.12], [3.032, 5.545, 5.089], [8.821, 7.913, 5.39], [7.364, 7.682, 6.057], [7.902, 3.769, 6.242], [8.07, 7.251, 10.073], [2.834, 2.396, 10.148], [0.332, 0.782, 6.132], [10.494, 8.426, 7.422], [4.009, 2.14, 9.058], [10.331, 9.633, 8.511], [9.469, 2.91, 8.238], [9.043, 4.882, 10.164], [4.723, 3.605, 8.838], [6.405, 5.05, 10.617], [4.837, 0.778, 9.543], [10.488, 4.592, 6.534], [1.016, 7.548, 5.123], [9.991, 3.773, 9.499], [3.54, 8.05, 5.751], [9.413, 3.357, 6.677], [2.188, 8.182, 13.682], [2.398, 0.371, 11.672], [0.295, 0.471, 7.736], [10.221, 2.621, 10.573], [10.304, 8.426, 5.792], [3.609, 8.136, 12.896], [1.853, 0.997, 5.697], [1.04, 9.984, 11.462], [5.822, 7.445, 11.902], [2.71, 2.004, 11.737], [6.387, 6.298, 14.302], [10.356, 2.111, 12.092], [9.912, 2.078, 5.81], [6.963, 6.157, 5.754], [7.042, 2.682, 9.642], [0.822, 4.599, 9.006], [3.625, 4.202, 5.855], [1.872, 6.428, 7.254], [1.117, 8.789, 12.562], [7.704, 8.437, 9.092], [4.103, 8.804, 10.328], [6.241, 3.991, 9.357], [1.348, 2.597, 12.502], [3.558, 1.579, 7.624], [3.666, 2.724, 5.165], [3.929, 2.492, 12.617], [4.937, 9.676, 9.242], [5.382, 10.041, 12.341], [4.324, 0.111, 5.55], [2.386, 6.914, 5.771], [5.187, 4.408, 6.222], [7.48, 7.823, 7.657], [7.805, 9.243, 14.752], [4.714, 9.126, 6.095], [2.556, 3.998, 7.078], [7.806, 8.415, 13.347], [7.851, 5.786, 10.738], [6.922, 7.062, 13.046], [9.07, 2.524, 12.952], [6.7, 4.818, 6.6], [1.29, 4.928, 7.49], [10.307, 0.468, 11.93], [8.818, 9.625, 9.062], [6.082, 6.151, 22.757], [0.832, 8.905, 20.997], [9.83, 3.569, 17.386], [0.824, 6.177, 20.805], [4.81, 5.079, 16.85], [7.914, 0.334, 14.427], [9.708, 3.381, 15.398], [4.336, 8.907, 20.985], [4.335, 0.932, 20.8], [6.082, 0.901, 22.753], [7.809, 9.818, 17.492], [2.58, 6.152, 22.751], [9.585, 10.025, 21.294], [7.83, 2.188, 22.39], [2.593, 5.404, 19.058], [7.831, 7.437, 22.387], [0.736, 1.096, 18.7], [6.236, 2.214, 18.791], [0.72, 10.384, 17.045], [4.332, 2.19, 22.384], [4.331, 3.655, 20.994], [4.466, 1.124, 18.608], [7.892, 4.704, 17.188], [9.582, 8.59, 22.822], [6.332, 7.268, 18.335], [7.858, 1.0, 18.659], [6.08, 8.592, 22.809], [4.446, 6.078, 18.483], [4.332, 7.442, 22.378], [9.475, 2.177, 18.937], [6.08, 3.342, 22.818], [8.0, 2.036, 16.877], [0.828, 3.653, 20.994], [9.579, 6.148, 22.757], [7.838, 8.902, 20.996], [9.714, 8.996, 17.44], [9.577, 4.772, 21.287], [9.579, 3.34, 22.814], [5.946, 10.195, 19.117], [9.64, 4.892, 19.196], [7.826, 5.96, 18.699], [2.578, 4.773, 21.287], [9.653, 10.167, 19.17], [2.585, 8.591, 22.808], [2.517, 9.253, 17.036], [9.585, 0.899, 22.766], [8.175, 2.286, 14.852], [3.944, 7.859, 17.616], [2.579, 3.341, 22.814], [2.585, 10.024, 21.283], [7.838, 0.926, 20.809], [4.333, 6.177, 20.801], [4.361, 2.407, 17.137], [0.83, 2.188, 22.386], [2.586, 0.9, 22.751], [6.044, 4.867, 19.165], [9.3, 7.315, 18.406], [4.348, 10.298, 17.032], [6.079, 3.511, 17.12], [6.082, 4.773, 21.288], [7.828, 3.648, 20.994], [0.829, 7.439, 22.386], [9.092, 8.613, 15.556], [6.359, 9.005, 15.476], [7.829, 6.176, 20.805], [0.742, 6.186, 18.598], [6.369, 3.082, 15.08], [2.601, 10.555, 18.986], [0.827, 0.93, 20.805], [1.153, 7.953, 17.719], [6.088, 10.024, 21.283], [5.889, 8.953, 17.41], [0.377, 5.272, 16.951], [1.127, 2.677, 17.702], [2.431, 9.146, 15.021], [9.84, 5.961, 14.522], [4.586, 0.768, 14.485], [8.056, 6.076, 12.316], [4.146, 5.064, 14.104], [7.428, 0.816, 11.252]]}, "run_times": ["melt and quench of 2 cells with the learned potential PET-MAD, 64 runs (152 atoms): 1,861 to 4,522 s each on 4 vCPUs (AMD EPYC, Intel Xeon).", "r²SCAN relaxation, 128 runs (152 atoms): 225 to 1,373 s each on 16 vCPUs (AMD EPYC, Intel Xeon).", "HSE06 single point, 4 runs (152 atoms): 377 to 443 s each on 16 vCPUs (AMD EPYC)."]}